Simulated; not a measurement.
{"formula": "YBi2ScO6", "space_group": "R3", "property": "relaxed structure and formation energy", "method": {"name": "r²SCAN", "program": "dft", "known_error": "On oxides and halides in our tests, it missed measured formation enthalpies by 0.07 eV per atom and volumes by 1% on average. Its competing phases and elements may have used any of our builds. Put on one zero, their energies agreed within 0.13 meV per atom in nine of ten, but about one magnetic run in fifty ended in another state."}, "notes": ["A learned potential took the relaxation's first steps, and DFT finished it. No distortion of lower symmetry was looked for, except any that an order of spins or orbitals brings, so the crystal may be unstable against one.", "The values with spin–orbit coupling rest on a further run, with no atom moved. All the others leave it out. In our tests on four compounds of Pb, formation energies lay 0.12 eV per atom below measured enthalpies on average without the coupling, and 0.03 below with it.", "The hull is built from a list of measured and predicted phases of these elements, in the same method. Most of those were relaxed by a learned potential and then loosely by DFT, which in a few left the potential's cell as it was.", "In our tests the cohesive energies of 22 transition metals missed by 0.4 eV per atom on average, and a compound carries its elements' errors in proportion.", "Without spin–orbit coupling, which lowers free atoms of Tl, Pb, Bi and Po, the cohesive energy is too high.", "A label such as Bi1 counts that element's sites, in the structure's order.", "Our list of phases has no other structure of this formula, so none was compared.", "With spin–orbit coupling a gap in r²SCAN is usually too narrow, so it needn't be nearer the real one than the gap without."], "values": {"formation_energy_eV_per_atom": -2.526, "energy_above_hull_meV_per_atom": 65, "cohesive_energy_eV_per_atom": 5.5, "band_gap_eV": 3.55, "gap_is_direct": false, "least_direct_gap_eV": 3.71, "density_g_per_cm3": 7.24, "volume_Å3_per_atom": 14.85, "magnetic_order": "none", "formation_energy_with_spin_orbit_eV_per_atom": -2.435, "band_gap_with_spin_orbit_eV": 3.08, "least_direct_gap_with_spin_orbit_eV": 3.2, "dimensions_of_bonding": 3, "is_polar": true, "nearest_neighbours_Å": {"Sc–O": 2.08, "Y–O": 2.19, "Bi–O": 2.23}, "neighbours": {"Y": "6 O (3 at 2.19 and 3 at 2.34 Å) [YO₆ octahedron, angles 76 to 105°]", "Bi1": "6 O (3 at 2.26 and 3 at 2.55 Å)", "Bi2": "6 O (3 at 2.23 and 3 at 2.63 Å)", "Sc": "6 O (3 at 2.08 and 3 at 2.20 Å) [ScO₆ octahedron, angles 77 to 104°]", "O1": "1 Sc at 2.08 Å, 2 Bi at 2.26 and 2.63 Å and 1 Y at 2.34 Å", "O2": "1 Y at 2.19 Å, 1 Sc at 2.20 Å and 2 Bi at 2.23 and 2.55 Å"}, "shortest_distances_of_other_pairs_Å": {"Bi–Sc": 3.11, "Y–Bi": 3.17}, "lowest_mixture_of_other_formulas": [{"formula": "Y3Bi5O12", "space_group": "I-43m", "share_of_atoms": 0.667, "formation_energy_eV_per_atom": -2.28, "structure_is_by_analogy": true}, {"formula": "Sc2O3", "space_group": "Ia-3", "share_of_atoms": 0.25, "formation_energy_eV_per_atom": -3.857, "structure_is_from": "the Materials Project"}, {"formula": "Bi2O3", "space_group": "P2_1/c", "share_of_atoms": 0.083, "formation_energy_eV_per_atom": -1.284, "structure_is_from": "the Materials Project"}], "energy_above_that_mixture_meV_per_atom": 65}, "structure": {"cell": {"a": 5.905, "c": 14.752}, "sites": [["Y", "3a", 0, 0, 0], ["Bi", "3a", 0, 0, 0.2152], ["Bi", "3a", 0, 0, 0.7145], ["Sc", "3a", 0, 0, 0.5038], ["O", "9b", 0.0225, 0.4264, 0.7781], ["O", "9b", 0.0486, 0.7603, 0.6078]], "relaxed_in": "r²SCAN", "before_relaxation": {"source": "a calculated one from the Alexandria database", "space_group": "R3", "cell": {"a": 5.909, "c": 14.973}, "sites": [["Y", "3a", 0, 0, 0], ["Bi", "3a", 0, 0, 0.2159], ["Bi", "3a", 0, 0, 0.7157], ["Sc", "3a", 0, 0, 0.5034], ["O", "9b", 0.0189, 0.4125, 0.7758], ["O", "9b", 0.0395, 0.7491, 0.6055]]}}, "notes_on_the_results": {"notes": ["Through its 6 O, Y shares a face with 1 Bi, edges with 3 Bi, and corners with 3 Bi and 6 Sc. Through its 6 O, Bi1 shares a face with 1 Y, edges with 3 Sc, and corners with 3 Y and 6 Bi (Bi–O–Bi 119 to 123°). Through its 6 O, Bi2 shares a face with 1 Sc, edges with 3 Y, and corners with 6 Bi (Bi–O–Bi 119 to 123°) and 3 Sc. Through its 6 O, Sc shares a face with 1 Bi, edges with 3 Bi, and corners with 6 Y and 3 Bi.", "The formation energy is relative to hcp Y (ferromagnetic in r²SCAN, unlike the real metal; the moments lower that metal by about 40 meV per Y atom), rhombohedral Bi, hcp Sc (ferromagnetic in r²SCAN, unlike the real metal; the moments lower that metal by about 40 meV per Sc atom) and O₂ molecules.", "No moments survive from a start with parallel spins.", "The band gap is indirect, from the zone-boundary point k = (0, 0, 1.5) to the zone-boundary point k = (0, 0.5, 1). The least direct gap lies at the zone-boundary point k = (0, 0.5, 1). Here k is in the reciprocal axes of the conventional cell.", "Without spin–orbit coupling, a wide gap in r²SCAN of an oxide of Bi is typically within about 10% of the measured edge of absorption."]}, "run_times": {"relaxation_and_ground_state": ["The learned potential PET-MAD, first guess at the structure, which DFT may not use (10 atoms): 11 s on 4 vCPUs (Intel Xeon).", "r²SCAN single point, 3 runs (10 atoms): from 9 s (50 k-points) to 16 s (320 k-points) on 4 vCPUs (AMD EPYC), summing to 36 s.", "r²SCAN relaxation (10 atoms, 4×4×4 k-mesh, 8 steps): 16 s on 4 vCPUs (AMD EPYC).", "r²SCAN single point with band energies, 3 runs (10 atoms, 4×4×4 k-mesh): from 13 s (bands at 22 k-points) to 18 s (bands at 81 k-points) on 4 vCPUs (AMD EPYC), summing to 45 s.", "r²SCAN+SOC single point with band energies (10 atoms, 50 k-points, bands at 10 k-points): 17 s on 4 vCPUs (AMD EPYC).", "r²SCAN+SOC single point with band energies (10 atoms, 50 k-points, with a search for the band edges over many further k-points): 13 s on 16 vCPUs (AMD EPYC).", "Together these used 12 vCPU-minutes."]}}